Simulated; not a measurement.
{"formula": "Ba4CuSb3O12", "space_group": "Im-3m", "property": "Mössbauer parameters", "of": {"nucleus": "121Sb"}, "method": {"name": "r²SCAN", "program": "dft", "known_error": "In our tests its isomer shifts missed 16 measured ones by 0.5 mm/s on average, and its quadrupole couplings missed 83 measured ones of various elements, three of them Sb's, by 10% in the median."}, "notes": ["The parameters are for atoms at rest. Velocities are for the γ ray of 37.13 keV. The coupling is eQVzz, for the ground level's tabulated quadrupole moment Q of −543 mb (Stone, IAEA, INDC(NDS)-0833, 2021).", "The hyperfine field rests on the calculated magnetic order, leaves out its orbital and dipolar parts, and isn't given as a value. At Sb in Pd₂MnSb it was 15% too large (Phys. Rev. C 13, OSTI 7362589).", "The isomer shift is against InSb, from the density at the nucleus by a straight line that is fitted to the measured shifts of 16 sites. In our tests that line put InSb itself at +0.47 mm/s, and not at zero. How well it ranks similar crystals hasn't been tested.", "Spin–orbit coupling is left out, which can move the gradients at and beside Sb. In our tests it moved some heavy elements' by next to nothing, and Bi's in Bi₂Se₃ by over half.", "The gradients are those of the magnetic state, whose order, uneven filling of the orbitals or slight distortion can give a site a gradient or an asymmetry that the structure's symmetry forbids.", "The remaining notes are on the crystal's structure and ground state.", "r²SCAN binds monovalent Cu in oxides too weakly against divalent Cu and the metal, by about 0.1 eV for each Cu atom in our test against measurement. So it makes Cu₂O unstable against CuO and Cu, though the real one is stable.", "Without a U, r²SCAN can turn an insulating oxide or halide with moments into a metal.", "r²SCAN can give a metal moments that are too large, or that the real one lacks, and can choose the wrong order."], "caution": "The crystal's structure or ground state is in some doubt; see the notes after the results.", "structure": {"cell": {"a": 8.258}, "sites": [["Ba", "8c", 0.25, 0.25, 0.25], ["Cu", "2a", 0, 0, 0], ["Sb", "6b", 0, 0.5, 0.5], ["O", "12d", 0.25, 0, 0.5], ["O", "12e", 0.2659, 0, 0]], "relaxed_in": "r²SCAN", "starting_structure": "a calculated one from the Alexandria database"}, "values": {"sites": {"Sb": {"isomer_shift_mm_per_s": 5.56, "quadrupole_coupling_mm_per_s": 10.71, "Vzz_1e21_V_per_m2": -24.4, "asymmetry": 0, "Vzz_axis": "along ⟨100⟩ (towards a neighbouring O)", "contact_hyperfine_field_T": null}}}, "ground_state": {"method": "r²SCAN", "program": "dft", "energy_above_hull_meV_per_atom": 2, "magnetic_order": "ferromagnetic", "kind_of_order_is_decided_in_this_method": false}, "notes_on_the_results": {"notes": ["At Sb the calculation gives a contact hyperfine field of −11.6 T, counted as positive along the crystal's net spin moment.", "By Löwdin's projections, Sb's valence shell holds 1.02 s and 1.78 p electrons, of which the p orbital along the axis of Vzz holds 0.60 electrons, and the two across it 0.59 each on average. These counts move charge from anions to cations, so they compare only between sites with like neighbours, and to about 0.03 electron. In our tests an imbalance of under 0.2 electron followed the gradient poorly. In a few test crystals an s electron was worth about −19 mm/s of shift, and a p electron +1.", "The remaining notes are on the crystal's structure and ground state.", "The magnetic order is undecided, since no order with opposed spins was tried.", "Spin–orbit coupling takes the ground state's density of states at the Fermi level from 0.11 to 0.05 per eV per atom."]}, "run_times": {"this_property": ["r²SCAN single point with electric field gradients, 2 runs (20 atoms, spin-polarised): 18 s (7×7×7 k-mesh) and 34 s (9×9×9 k-mesh) on 16 vCPUs (AMD EPYC).", "r²SCAN single point (20 atoms, 7×7×7 k-mesh, spin-polarised): 31 s on 16 vCPUs (AMD EPYC).", "Together these used 22 vCPU-minutes."]}}